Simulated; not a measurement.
{"formula": "In4Cl3F", "space_group": "Pmn2_1", "property": "electric field gradients and quadrupole couplings", "method": {"name": "r²SCAN+rVV10", "program": "dft", "known_error": "In our tests on 74 crystals, 83 quadrupole couplings of various elements lay typically 10% from the measured ones, and within 25% four times in five, though small ones can be far off."}, "notes": ["The gradients are for atoms at rest. Vzz is the tensor's principal value of largest size. A coupling is the size of eQVzz/h, for the isotope's tabulated quadrupole moment Q (Stone, IAEA, INDC(NDS)-0833, 2021). A site's number counts its element's sites in the structure's order.", "Spin–orbit coupling is left out, which can move the gradients at and beside In. In our tests it moved some heavy elements' by next to nothing, and Bi's in Bi₂Se₃ by over half.", "The remaining notes are on the crystal's structure and ground state.", "The gap of a halide in r²SCAN+rVV10 is typically 25 to 35% too narrow, by our tests."], "caution": "The crystal's structure or ground state is in some doubt; see the notes after the results.", "values": {"sites": {"In1": {"Vzz_1e21_V_per_m2": -4.71, "asymmetry": 0.4, "isotope": "115In", "quadrupole_coupling_size_MHz": 87.8, "highest_NQR_line_MHz": 14.5}, "In2": {"Vzz_1e21_V_per_m2": -12.0, "asymmetry": 0.11, "isotope": "115In", "quadrupole_coupling_size_MHz": 224, "highest_NQR_line_MHz": 37.2}, "In3": {"Vzz_1e21_V_per_m2": -7.39, "asymmetry": 0.34, "isotope": "115In", "quadrupole_coupling_size_MHz": 138, "highest_NQR_line_MHz": 22.8}, "Cl1": {"Vzz_1e21_V_per_m2": 5.51, "asymmetry": 0.56, "Vzz_axis": "towards a neighbouring In", "isotope": "35Cl", "quadrupole_coupling_size_MHz": 10.9, "highest_NQR_line_MHz": 5.72}, "Cl2": {"Vzz_1e21_V_per_m2": -3.88, "asymmetry": 0.66, "Vzz_axis": "at 62° to its shortest bond (to In)", "isotope": "35Cl", "quadrupole_coupling_size_MHz": 7.66, "highest_NQR_line_MHz": 4.1}, "F": {"Vzz_1e21_V_per_m2": 3.42, "asymmetry": 0.36}}}, "structure": {"cell": {"a": 11.525, "b": 6.174, "c": 5.98}, "sites": [["In", "2a", 0, 0.2272, 0], ["In", "2a", 0, 0.6281, 0.377], ["In", "4b", 0.1688, 0.7795, 0.9191], ["Cl", "2a", 0, 0.0482, 0.5136], ["Cl", "4b", 0.2541, 0.3471, -0.011], ["F", "2a", 0, 0.5766, 0.7542]], "relaxed_in": "r²SCAN+rVV10", "starting_structure": "a calculated one from the Alexandria database"}, "ground_state": {"method": "r²SCAN+rVV10", "program": "dft", "energy_above_hull_meV_per_atom": 46, "magnetic_order": "none"}, "notes_on_the_results": {"notes": ["By Löwdin's projections, Cl1's p orbital along the axis of Vzz holds 1.74 electrons, and the two across it 1.85 each on average; Cl2's p orbital along the axis of Vzz holds 1.85 electrons, and the two across it 1.77 each on average. These counts move charge from anions to cations, so they compare only between sites with like neighbours, and to about 0.03 electron. In our tests an imbalance of under 0.2 electron followed the gradient poorly.", "The remaining notes are on the crystal's structure and ground state.", "The crystal's relaxation moved far from the starting structure."]}, "run_times": {"this_property": ["r²SCAN+rVV10 single point with electric field gradients (16 atoms, 100 k-points): 20 s on 16 vCPUs (AMD EPYC).", "r²SCAN+rVV10 single point (16 atoms, 100 k-points): 33 s on 16 vCPUs (Intel Xeon).", "Together these used 14 vCPU-minutes."]}}